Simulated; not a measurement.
{"formula": "Ni2GaO2(BO3)", "space_group": "Pbam", "property": "band gap", "method": {"name": "HSE06, without phonons or spin–orbit coupling", "program": "dft", "known_error": "In our tests on 44 magnetic insulators of 3d metals, HSE06 missed the measured gap, mostly an edge of absorption, by 0.7 eV on average, and was usually too wide."}, "notes": ["Excitations within a partly filled d shell can absorb light far below this gap.", "Coordinates of k are in the reciprocal axes of the conventional cell.", "The remaining notes are on the crystal's structure and ground state.", "r²SCAN+U can choose the wrong magnetic order, or give one to a crystal that really has none."], "structure": {"cell": {"a": 9.255, "b": 12.168, "c": 2.964}, "sites": [["Ni", "2a", 0, 0, 0], ["Ni", "2d", 0, 0.5, 0.5], ["Ni", "4g", 0.0012, 0.2816, 0], ["Ga", "4h", 0.2385, 0.8841, 0.5], ["B", "4h", 0.2288, 0.1389, 0.5], ["O", "4g", 0.11, 0.8567, 0], ["O", "4g", 0.1205, 0.4215, 0], ["O", "4h", 0.1231, 0.6403, 0.5], ["O", "4h", 0.1523, 0.0411, 0.5], ["O", "4h", 0.1543, 0.2376, 0.5]], "relaxed_in": "r²SCAN+U (U = 2.4 eV on Ni)", "starting_structure": "a measured one from the Crystallography Open Database"}, "values": {"band_gap_eV": 4.69, "gap_type": "indirect", "valence_top_at": "zone-boundary point k = (0.5, 0.5, 0.5)", "conduction_bottom_at": "Γ", "least_direct_gap_eV": 4.83, "least_direct_gap_at": "Γ", "sizes_of_the_largest_moments_within_atomic_spheres_μB": {"Ni": 1.71, "O": 0.12}}, "ground_state": {"method": "r²SCAN+U", "program": "dft", "energy_above_hull_meV_per_atom": 0, "band_gap_eV": 3.56, "magnetic_order": "antiferromagnetic"}, "run_times": {"this_property": ["HSE06 single point with band energies (36 atoms, 24 k-points, bands at 5 k-points, spin-polarised): 2.0 min on 16 vCPUs (AMD EPYC)."]}}